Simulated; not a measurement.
{"material": "amorphous SiO₂/largely crystalline HfO₂ with an oxide layer of 75% Pb and 25% V", "family": "dipole layers between amorphous silica and largely crystalline hafnia", "design": {"dopant": "Pb", "codopant": "V", "share": 25}, "added_cations_1e14_per_cm2": {"Pb": 5.44, "V": 1.81}, "method": "Learned potentials made this structure. NEP89 quenched the two films, and PET-MAD relaxed them, and then, with every mass set to 25 u, melted the middle of the stack at 5000 K, held it at 3200 K for 4.5 ps, cooled it to 1400 K in 9 ps and then to 100 K, and relaxed it. r²SCAN at 500 eV (PAW, Γ point, dipole correction) then relaxed it for up to 12 steps, towards 0.12 eV/Å. Atoms tagged 0 stayed where the potentials put them, and those tagged 2 moved as one body. The undoped stacks' and crystalline oxides' values were calculated beforehand in the DFT code, with the same PAW files. A threshold shift is the vacuum step of a blank, which is the same stack with a layer of HfO₂, less this stack's.", "check_against_measurements": "This method missed its check: for six elements, differences between mean shifts were 0.32 V off, where 0.25 was allowed and predicting no change gives 0.44. That supports a large change's direction, and not its size. The other quantities are unchecked. No measured shift was compared for Pb. No measured shift was compared for V.", "limits": "There is no silicon channel, gate metal or fixed charge, and the layer was put at the interface by hand. The potentials have no explicit long-range electrostatics. PET-MAD's energies favour large dipoles more than r²SCAN's do, so it probably exaggerates differences between layers. The slab's free faces can set its gap. The melt's height is fixed by an assumed volume for each oxide, which the added thickness mostly repeats.", "note": "This is one small glass. Its step scatters from glass to glass by 0.6 to 1.2 V, depending on the layer, so only the mean of many is a prediction. A state's shares are as the DFT code divides it among the atoms, and another division would give other shares.", "zero_of_the_shifts": "The blank only adds HfO₂ to HfO₂, which should shift nothing, yet its vacuum step lies 0.26 ± 0.05 V from that of the stack with no layer, for an unknown cause. So the zero of these shifts is unsure by about that much, and those from the blank were mostly more negative than the measured ones.", "threshold_shift_of_all_cells_V": {"mean": -0.784, "standard_error": 0.07, "cells": 127, "mean_from_the_stack_with_no_layer": -0.523}, "r2SCAN": {"vacuum_step_hafnia_less_silica_eV": -0.79, "slab_gap_eV": 2.8, "highest_filled_state_shares": {"Si": 0.0, "O": 0.83, "Hf": 0.04, "Pb": 0.13, "V": 0.0}, "lowest_empty_state_shares": {"Si": 0.0, "O": 0.28, "Hf": 0.05, "Pb": 0.04, "V": 0.63}, "threshold_shift_V": -0.451, "largest_force_left_eV_per_angstrom": 0.078, "dopants": {"Pb": {"effective_coordination_number": 4.19, "oxygen_bond_angstrom": 2.419, "share_of_its_oxygens_on_Si": 0.35, "share_of_its_oxygens_on_Hf": 0.74}, "V": {"effective_coordination_number": 3.83, "oxygen_bond_angstrom": 1.71, "share_of_its_oxygens_on_Si": 0.12, "share_of_its_oxygens_on_Hf": 0.62}}, "Si_O_Si_bridges": 42, "oxygens_on_one_Si": 12, "O_O_bonds": 0}, "structure_from_the_learned_potentials": {"cell_angstrom": [10.5, 10.5, 30.0], "elements": "Si Si O O O O Si Si O Si Si Si O O Si O O O O O Si Si Si O Si Si O O Si Si O Si O O O O O Si Si O O O O O O O O O O O Si O Si O O O Si O O O Si O O O O O O O O Si Si O O O O O Hf Hf Hf O O O Hf O O O O O Hf O Hf O Hf O O O O Hf O O Hf O Hf Hf Hf O O Hf Hf O Hf O O O O O Hf O O O O O Hf Hf Hf O Hf O Hf O O O O O O Hf O O O O O Hf O Hf O O Pb O O O Pb Pb Pb O O Pb O Pb O O V O V", "tags": "1110111010001000001010101001111100010000111001100100101001011110011001011121111112121222212121211222122211121122221211122121211222111122222211211111111111111111111", "positions_angstrom": [[3.945, 3.813, 10.23], [8.234, 0.996, 9.37], [1.768, 6.118, 10.04], [2.651, 1.291, 7.379], [0.838, 2.582, 13.883], [10.168, 8.561, 11.166], [7.79, 9.378, 14.042], [8.625, 1.405, 6.27], [8.653, 6.647, 12.326], [2.862, 2.906, 7.31], [1.826, 6.92, 8.663], [10.411, 3.842, 6.22], [6.946, 1.958, 16.393], [6.499, 3.457, 7.543], [7.624, 4.631, 7.587], [4.256, 3.054, 6.388], [7.015, 5.874, 6.763], [8.949, 10.359, 5.847], [8.109, 9.305, 12.462], [7.37, 8.236, 5.722], [0.132, 10.131, 11.1], [3.783, 0.12, 7.417], [2.955, 6.508, 11.107], [3.461, 9.398, 6.386], [8.662, 8.063, 11.552], [7.291, 8.768, 8.928], [8.755, 1.414, 7.913], [7.991, 4.799, 14.305], [0.403, 2.68, 15.418], [7.108, 3.882, 10.255], [1.743, 10.277, 10.677], [5.672, 7.545, 14.478], [2.096, 7.242, 5.517], [6.136, 8.044, 8.038], [7.091, 1.838, 5.784], [4.061, 7.373, 14.48], [9.135, 4.276, 7.133], [0.604, 6.722, 6.004], [6.324, 7.329, 6.574], [3.176, 3.6, 8.768], [4.055, 5.396, 10.726], [0.206, 0.427, 12.492], [7.816, 2.371, 10.169], [7.843, 4.937, 9.151], [9.776, 2.42, 5.638], [7.645, 7.983, 10.287], [1.514, 8.499, 8.965], [1.421, 3.504, 6.803], [3.222, 7.095, 7.839], [1.203, 3.77, 16.282], [3.409, 7.758, 6.361], [8.639, 8.682, 7.969], [7.566, 5.594, 12.967], [4.869, 7.239, 5.852], [3.372, 8.078, 10.771], [10.0, 7.893, 5.739], [8.78, 8.806, 6.32], [5.546, 3.52, 10.043], [7.026, 10.352, 9.176], [7.31, 4.503, 11.753], [2.825, 6.308, 14.2], [6.259, 6.512, 13.363], [3.198, 2.911, 11.306], [5.224, 0.85, 7.192], [3.758, 9.966, 8.878], [8.738, 3.054, 17.692], [2.454, 6.409, 12.627], [0.204, 5.249, 5.383], [0.657, 6.54, 7.621], [2.665, 9.228, 9.822], [5.748, 2.313, 6.671], [9.52, 0.38, 10.159], [3.409, 5.278, 17.177], [6.181, 2.432, 20.921], [7.932, 2.56, 24.611], [6.166, 0.808, 18.925], [7.668, 3.995, 16.191], [7.398, 6.017, 19.196], [7.559, 9.572, 19.316], [3.537, 2.546, 16.57], [1.026, 0.646, 18.813], [2.682, 6.064, 24.605], [10.444, 7.973, 20.425], [10.374, 2.562, 24.554], [3.786, 6.668, 19.592], [7.934, 6.058, 24.606], [2.676, 9.563, 24.609], [10.328, 7.815, 22.597], [9.079, 7.812, 24.184], [1.256, 3.94, 18.89], [6.492, 9.559, 23.084], [1.052, 2.424, 21.019], [9.08, 0.809, 24.186], [5.638, 4.285, 15.959], [7.605, 4.306, 22.794], [9.073, 9.564, 20.656], [7.373, 9.767, 17.134], [3.826, 0.811, 24.184], [5.078, 0.81, 22.599], [7.607, 0.807, 22.798], [1.978, 2.345, 18.021], [5.078, 7.809, 22.597], [3.826, 7.812, 24.181], [3.828, 4.312, 24.186], [10.274, 0.82, 20.5], [6.336, 9.604, 20.954], [6.523, 4.24, 18.766], [1.242, 6.064, 23.078], [8.029, 7.88, 16.702], [8.733, 7.814, 18.842], [6.492, 6.058, 23.083], [7.606, 7.811, 22.796], [5.078, 4.31, 22.601], [10.329, 0.811, 22.598], [1.016, 9.559, 21.005], [10.375, 6.064, 24.551], [8.79, 0.991, 16.666], [1.016, 8.297, 18.646], [3.518, 1.955, 19.306], [2.356, 7.815, 22.79], [2.357, 0.814, 22.793], [3.944, 9.573, 19.982], [6.491, 2.557, 23.084], [7.509, 2.507, 19.3], [1.24, 9.564, 23.079], [8.75, 0.741, 18.794], [4.766, 0.829, 20.418], [10.37, 9.564, 24.554], [1.243, 2.563, 23.081], [2.681, 2.563, 24.61], [9.002, 5.321, 19.964], [9.246, 2.723, 15.304], [0.858, 6.13, 20.928], [6.284, 6.193, 20.906], [5.117, 9.559, 24.552], [9.079, 4.308, 24.182], [5.123, 2.559, 24.558], [5.125, 6.063, 24.557], [7.927, 9.56, 24.617], [2.357, 4.313, 22.794], [9.87, 9.516, 16.845], [0.055, 4.217, 20.504], [10.329, 4.309, 22.596], [4.949, 7.929, 20.51], [1.646, 6.643, 15.207], [3.391, 4.762, 14.482], [3.916, 7.603, 17.496], [6.14, 7.361, 16.028], [8.077, 5.837, 17.109], [9.09, 2.6, 20.52], [4.413, 4.428, 20.246], [5.334, 0.542, 16.726], [2.501, 1.445, 12.771], [8.506, 8.149, 14.83], [6.225, 7.888, 18.838], [0.796, 5.792, 17.065], [2.218, 9.672, 16.688], [9.105, 1.927, 13.0], [8.298, 0.297, 14.634], [0.508, 1.421, 16.49], [3.964, 4.171, 16.041], [6.152, 9.099, 14.145], [0.911, 9.704, 17.646]]}, "structure_after_r2SCAN": {"cell_angstrom": [10.5, 10.5, 30.0], "elements": "Si Si O O O O Si Si O Si Si Si O O Si O O O O O Si Si Si O Si Si O O Si Si O Si O O O O O Si Si O O O O O O O O O O O Si O Si O O O Si O O O Si O O O O O O O O Si Si O O O O O Hf Hf Hf O O O Hf O O O O O Hf O Hf O Hf O O O O Hf O O Hf O Hf Hf Hf O O Hf Hf O Hf O O O O O Hf O O O O O Hf Hf Hf O Hf O Hf O O O O O O Hf O O O O O Hf O Hf O O Pb O O O Pb Pb Pb O O Pb O Pb O O V O V", "tags": "1110111010001000001010101001111100010000111001100100101001011110011001011121111112121222212121211222122211121122221211122121211222111122222211211111111111111111111", "positions_angstrom": [[3.92, 3.823, 10.247], [8.22, 1.008, 9.366], [1.705, 6.138, 10.046], [2.651, 1.291, 7.379], [0.89, 2.749, 13.65], [10.237, 8.605, 11.087], [7.885, 9.515, 13.936], [8.625, 1.405, 6.27], [8.785, 6.692, 12.249], [2.862, 2.906, 7.31], [1.826, 6.92, 8.663], [10.411, 3.842, 6.22], [7.163, 2.08, 16.643], [6.499, 3.457, 7.543], [7.624, 4.631, 7.587], [4.256, 3.054, 6.388], [7.015, 5.874, 6.763], [8.949, 10.359, 5.847], [8.218, 9.388, 12.365], [7.37, 8.236, 5.722], [0.155, 10.185, 11.069], [3.783, 0.12, 7.417], [2.857, 6.528, 11.148], [3.461, 9.398, 6.386], [8.74, 8.109, 11.49], [7.291, 8.768, 8.928], [8.755, 1.414, 7.913], [8.126, 4.955, 14.234], [0.494, 2.884, 15.196], [7.102, 3.908, 10.251], [1.751, 10.328, 10.624], [5.735, 7.674, 14.259], [2.096, 7.242, 5.517], [6.136, 8.044, 8.038], [7.091, 1.838, 5.784], [4.128, 7.595, 14.148], [9.135, 4.276, 7.133], [0.604, 6.722, 6.004], [6.324, 7.329, 6.574], [3.176, 3.6, 8.768], [3.942, 5.386, 10.814], [0.234, 0.472, 12.464], [7.764, 2.376, 10.15], [7.843, 4.937, 9.151], [9.776, 2.42, 5.638], [7.666, 7.987, 10.277], [1.521, 8.508, 8.931], [1.421, 3.504, 6.803], [3.222, 7.095, 7.839], [1.29, 4.018, 15.991], [3.409, 7.758, 6.361], [8.639, 8.682, 7.969], [7.664, 5.677, 12.885], [4.869, 7.239, 5.852], [3.32, 8.079, 10.774], [10.0, 7.893, 5.739], [8.78, 8.806, 6.32], [5.531, 3.613, 10.054], [7.026, 10.352, 9.176], [7.375, 4.533, 11.731], [2.911, 6.483, 14.165], [6.36, 6.63, 13.182], [3.221, 2.846, 11.286], [5.224, 0.85, 7.192], [3.758, 9.966, 8.878], [9.018, 3.29, 17.576], [2.292, 6.506, 12.658], [0.204, 5.249, 5.383], [0.657, 6.54, 7.621], [2.652, 9.237, 9.808], [5.748, 2.313, 6.671], [9.527, 0.44, 10.152], [3.817, 5.181, 17.096], [6.214, 2.499, 20.621], [7.921, 2.635, 24.353], [6.182, 0.806, 18.699], [7.806, 4.102, 16.104], [7.448, 6.124, 19.016], [7.6, 9.655, 19.104], [3.542, 2.581, 16.285], [1.076, 0.776, 18.582], [2.671, 6.14, 24.347], [10.456, 8.01, 20.177], [10.363, 2.638, 24.296], [3.759, 6.759, 19.384], [7.923, 6.134, 24.348], [2.664, 9.639, 24.35], [10.316, 7.89, 22.339], [9.068, 7.887, 23.926], [1.314, 4.098, 18.64], [6.481, 9.635, 22.826], [1.051, 2.518, 20.749], [9.068, 0.884, 23.928], [5.802, 4.079, 15.616], [7.594, 4.382, 22.536], [9.079, 9.64, 20.448], [7.493, 9.857, 16.926], [3.815, 0.886, 23.926], [5.067, 0.885, 22.341], [7.596, 0.882, 22.54], [2.066, 2.475, 17.791], [5.067, 7.884, 22.339], [3.815, 7.888, 23.923], [3.817, 4.387, 23.927], [10.28, 0.911, 20.261], [6.331, 9.677, 20.716], [6.646, 4.345, 18.468], [1.231, 6.14, 22.82], [7.97, 7.938, 16.532], [8.81, 7.936, 18.582], [6.481, 6.134, 22.825], [7.595, 7.886, 22.538], [5.067, 4.385, 22.343], [10.318, 0.886, 22.34], [1.01, 9.63, 20.736], [10.364, 6.139, 24.293], [9.012, 1.083, 16.497], [1.128, 8.315, 18.406], [3.572, 2.047, 19.058], [2.345, 7.89, 22.532], [2.346, 0.889, 22.534], [3.958, 9.65, 19.689], [6.48, 2.632, 22.826], [7.522, 2.561, 18.969], [1.228, 9.639, 22.82], [8.822, 0.828, 18.591], [4.798, 0.884, 20.182], [10.359, 9.639, 24.295], [1.232, 2.638, 22.822], [2.67, 2.639, 24.352], [9.074, 5.628, 19.877], [9.328, 2.848, 15.137], [0.926, 6.202, 20.688], [6.254, 6.248, 20.656], [5.106, 9.635, 24.293], [9.068, 4.383, 23.923], [5.112, 2.635, 24.3], [5.114, 6.139, 24.299], [7.916, 9.635, 24.358], [2.346, 4.388, 22.536], [10.104, 9.742, 16.638], [0.038, 4.301, 20.248], [10.318, 4.384, 22.337], [4.96, 8.012, 20.245], [1.975, 6.855, 15.407], [3.548, 4.973, 14.36], [3.735, 7.65, 17.248], [6.146, 7.402, 15.806], [8.16, 5.934, 16.958], [9.083, 2.72, 20.256], [4.428, 4.529, 19.976], [5.486, 0.631, 16.489], [2.514, 1.41, 12.762], [8.608, 8.299, 14.729], [6.317, 7.956, 18.608], [0.635, 5.845, 17.009], [2.438, 9.865, 16.585], [9.191, 2.088, 12.829], [8.323, 0.466, 14.514], [0.665, 1.623, 16.242], [4.133, 4.179, 15.826], [6.252, 9.226, 14.003], [1.093, 9.801, 17.506]]}, "run_times": ["melt and quench of 2 cells with the learned potential PET-MAD, 64 runs (163 atoms): 3,244 to 5,828 s each on 4 vCPUs (AMD EPYC, Intel Xeon).", "r²SCAN relaxation, 127 runs (163 atoms): 108 to 819 s each on 16 vCPUs (AMD EPYC, Intel Xeon).", "HSE06 single point, 4 runs (163 atoms): 756 to 891 s each on 16 vCPUs (AMD EPYC)."]}